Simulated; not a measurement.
{"formula": "Y2NiRhO6", "space_group": "C2/m", "property": "effective masses", "method": {"name": "r²SCAN+U without spin–orbit coupling or phonons, as the bare bands' conductivity masses, averaged over each edge's carriers at 300 K", "program": "The DFT code and BoltzTraP2 26.3.1"}, "notes": ["A carrier's mass is the harmonic mean over directions.", "The distance to the next band is the least at one k-point, among the states within 0.1 eV of the edge.", "The masses are averaged over magnetic domains.", "The moments are held in their order, which a real crystal may have lost at 300 K. Another order, even of nearly the same energy, can halve or double a heavy mass.", "These masses can depend strongly on the U, and with the same U two codes differed by a quarter in one of our tests. Real carriers in such a crystal may hop as small polarons, which are left out.", "The remaining notes are on the crystal's structure and ground state.", "r²SCAN+U can choose the wrong magnetic order, or give one to a crystal that really has none."], "caution": "Some of these results are doubtful; see the notes after them.", "values": {"electron_mass_mₑ": 3.2, "electron_masses_by_direction_mₑ": {"along b": 2.6, "at 2° from c": 2.7, "at 2° from the normal to the bc plane": 5.9}, "electron_density_of_states_mass_mₑ": 5.9, "effective_density_of_conduction_states_at_300_K_per_cm3": 3.6e+20, "distance_to_the_next_conduction_band_of_its_spin_eV": 2.02, "hole_mass_mₑ": 4.7, "hole_masses_by_direction_mₑ": {"at 10° from a": 4.0, "at 10° from the normal to the ab plane": 4.8, "along b": 5.5}, "hole_density_of_states_mass_mₑ": 4.3, "effective_density_of_valence_states_at_300_K_per_cm3": 2.2e+20, "distance_to_the_next_valence_band_of_its_spin_eV": 0.02}, "structure": {"cell": {"a": 9.541, "b": 5.381, "c": 5.444, "beta": 125.01}, "sites": [["Y", "4i", 0.2503, 0, 0.7236], ["Ni", "2a", 0, 0, 0], ["Rh", "2d", 0, 0.5, 0.5], ["O", "4i", 0.2576, 0, 0.1392], ["O", "8j", 0.0707, 0.2506, 0.321]], "relaxed_in": "r²SCAN+U (U = 2.4 eV on Ni)", "starting_structure": "a calculated one from the Alexandria database"}, "ground_state": {"method": "r²SCAN+U", "program": "dft", "energy_above_hull_meV_per_atom": 89, "magnetic_order": "antiferromagnetic"}, "notes_on_the_results": {"notes": ["The gap of these bands, 0.24 eV, is well under HSE06's, 1.54, but HSE06 can overstate the gaps of such compounds, so either may be the nearer.", "The real crystal may be a metal, without these band edges.", "The magnetic cell is twice as large as the crystal's primitive cell. That folds the bands, so the next band can be the same one, brought from another wavevector.", "The remaining notes are on the crystal's structure and ground state.", "Another structure of this formula, one built by analogy with a form of La₂NiRhO₆, in space group P2_1/c, lies 73 meV per atom below the crystal.", "In its magnetic order, a distortion strains the crystal by up to 1.5% and shifts atoms by up to 0.05 Å, which is averaged out in the structure that is given.", "The crystal has moments on Rh, which has no U, and in our tests on such compounds so narrow a gap in r²SCAN+U was typically a seventh of HSE06's.", "The ground state leaves out spin–orbit coupling, which is strong on Rh, and can change or remove the moments, and with them the order and any gap."], "on_the_method": {"known_error": "We have no test on magnets or on bands as narrow as its electrons' and holes', whose masses depend strongly on the functional and the U, and whose real carriers often hop as small polarons."}}, "run_times": {"this_property": ["r²SCAN+U single point with band energies, 6 runs (20 atoms, 192 k-points, spin-polarised): from 32 s (bands at 1 k-point) to 89 s (bands at 303 k-points) on 16 vCPUs, summing to 6.0 min.", "BoltzTraP2, band interpolation and Boltzmann transport (20 atoms, 10 bands, 649 irreducible k-points): 9 s on 4 vCPUs (AMD EPYC).", "Together these used 97 vCPU-minutes."]}}